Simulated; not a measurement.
{"formula": "C14H15NO2S2", "space_group": "P2_1", "property": "relaxed structure and formation energy", "method": {"name": "r²SCAN+rVV10", "program": "dft", "known_error": "On molecular and organic crystals with hydrogen in our tests, none with a Hubbard U, it put 14 formation energies 0.1 eV per atom below their measured enthalpies, and made volumes 5% too small, on average. Its competing phases and elements may have used any of our builds. Put on one zero, their energies agreed within 0.13 meV per atom in nine of ten, but about one magnetic run in fifty ended in another state."}, "notes": ["The hull is built from a list of measured and predicted phases of these elements, in the same method. Most of those were relaxed by a learned potential and then loosely by DFT, which in a few left the potential's cell as it was.", "The formation energy leaves out zero-point energy, which matters with so much hydrogen.", "The cohesive energy is relative to free atoms, and not to free molecules.", "An organic compound can lie far above the hull and still keep, since its bonds change only over high barriers.", "The groups are judged by their atoms' distances, and leave out bonds to metals.", "A label such as C1 counts that element's sites, in the structure's order.", "The formation energy is relative to graphite, H₂ molecules, O₂ molecules, N₂ molecules and orthorhombic S₈.", "Our list of phases has no other structure of this formula, so none was compared.", "In a crystal of molecules, the gap in r²SCAN+rVV10 was typically 35 to 45% narrower than by G₀W₀ in our tests."], "structure": {"cell": {"a": 9.423, "b": 8.167, "c": 9.517, "beta": 110.78}, "sites": [["C", "2a", 0.0808, 0, 0.1552], ["C", "2a", 0.0907, 0.7127, 0.2556], ["C", "2a", 0.1401, 0.2088, 0.5089], ["C", "2a", 0.1506, 0.147, 0.143], ["C", "2a", 0.1648, 0.8713, 0.242], ["C", "2a", 0.1703, 0.0502, 0.564], ["C", "2a", 0.2114, 0.3407, 0.5984], ["C", "2a", 0.2374, 0.8159, 0.9239], ["C", "2a", 0.2749, 0.0274, 0.7083], ["C", "2a", 0.3136, 0.3157, 0.744], ["C", "2a", 0.3053, 0.1657, 0.2186], ["C", "2a", 0.3211, 0.8933, 0.3171], ["C", "2a", 0.3474, 0.1579, 0.7997], ["C", "2a", 0.3913, 0.0397, 0.307], ["H", "2a", 0.0327, 0.2217, 0.7933], ["H", "2a", 0.0403, 0.4846, 0.9042], ["H", "2a", 0.0588, 0.2283, 0.3969], ["H", "2a", 0.0869, 0.247, 0.0744], ["H", "2a", 0.1159, 0.8386, 0.873], ["H", "2a", 0.1286, 0.6145, 0.1989], ["H", "2a", 0.1147, 0.9459, 0.4971], ["H", "2a", 0.1222, 0.6778, 0.3736], ["H", "2a", 0.1865, 0.4645, 0.5565], ["H", "2a", 0.2607, 0.6935, 0.9735], ["H", "2a", 0.2922, 0.9094, 1.007], ["H", "2a", 0.3665, 0.4189, 0.8148], ["H", "2a", 0.3881, 0.7942, 0.3847], ["H", "2a", 0.4273, 0.1383, 0.9127], ["H", "2a", 0.4876, 0.5554, 0.6341], ["O", "2a", 0.2297, 0.7149, 0.6579], ["O", "2a", 0.2761, 0.4573, 0.0974], ["N", "2a", 0.4838, 0.7941, 0.8652], ["S", "2a", 0.3123, 0.8254, 0.7788], ["S", "2a", 0.3929, 0.3599, 0.214]], "relaxed_in": "r²SCAN+rVV10", "before_relaxation": {"source": "a measured one from the Crystallography Open Database", "space_group": "P2_1", "cell": {"a": 9.493, "b": 8.228, "c": 9.844, "beta": 111.51}, "sites": [["C", "2a", 0.091, 0, 0.1599], ["C", "2a", 0.1061, 0.7153, 0.2609], ["C", "2a", 0.1476, 0.2068, 0.5168], ["C", "2a", 0.1561, 0.1468, 0.1453], ["C", "2a", 0.177, 0.8756, 0.2462], ["C", "2a", 0.1778, 0.0494, 0.57], ["C", "2a", 0.2114, 0.3372, 0.605], ["C", "2a", 0.238, 0.8152, 0.9206], ["C", "2a", 0.2752, 0.027, 0.7132], ["C", "2a", 0.307, 0.3139, 0.7487], ["C", "2a", 0.3103, 0.1696, 0.2181], ["C", "2a", 0.3322, 0.9017, 0.3186], ["C", "2a", 0.3411, 0.1578, 0.8041], ["C", "2a", 0.3987, 0.0477, 0.3058], ["H", "2a", 0.0041, 0.2279, 0.7722], ["H", "2a", 0.0146, 0.4843, 0.8903], ["H", "2a", 0.0822, 0.2245, 0.4185], ["H", "2a", 0.0956, 0.2309, 0.0861], ["H", "2a", 0.1281, 0.8317, 0.8783], ["H", "2a", 0.1306, 0.633, 0.2011], ["H", "2a", 0.1327, 0.959, 0.5097], ["H", "2a", 0.1458, 0.6809, 0.3634], ["H", "2a", 0.1897, 0.4443, 0.5672], ["H", "2a", 0.2598, 0.7079, 0.9669], ["H", "2a", 0.284, 0.8994, 0.9939], ["H", "2a", 0.3492, 0.4049, 0.8093], ["H", "2a", 0.393, 0.8177, 0.3776], ["H", "2a", 0.4079, 0.1405, 0.9019], ["H", "2a", 0.496, 0.5644, 0.6433], ["O", "2a", 0.2329, 0.7176, 0.6646], ["O", "2a", 0.2761, 0.4559, 0.095], ["N", "2a", 0.4838, 0.7971, 0.868], ["S", "2a", 0.3133, 0.827, 0.7819], ["S", "2a", 0.3946, 0.3629, 0.2086]]}}, "values": {"formation_energy_eV_per_atom": -0.079, "energy_above_hull_meV_per_atom": 241, "cohesive_energy_eV_per_atom": 4.77, "band_gap_eV": 3.61, "gap_is_direct": false, "least_direct_gap_eV": 3.64, "density_g_per_cm3": 1.42, "volume_Å3_per_atom": 10.07, "magnetic_order": "none", "covalent_groups_of_non_metals_per_formula_unit": {"C14H15NO2S2": 1}, "dimensions_of_bonding": 0, "is_polar": true, "nearest_neighbours_Å": {"C–H": 1.08, "C–C": 1.39, "O–S": 1.45, "N–S": 1.55}, "neighbours": {"C1, C3, C4, C6, C7, C10, C12, C13 and C14": "1 H at 1.08 to 1.09 Å and 2 C at 1.39 to 1.40 Å (C–C–C 118 to 121°)", "C2": "3 H at 1.09 Å and 1 C at 1.50 Å", "C5": "3 C (2 at 1.40 and 1 at 1.50 Å)", "C8": "3 H at 1.09 Å and 1 S at 1.76 Å", "C9 and C11": "2 C at 1.39 Å (121 to 122° apart) and 1 S at 1.77 to 1.80 Å", "H1, H2, H3, H4, H5, H6, H7, H8, H9, H10, H11, H12, H13, H14 and H15": "1 C at 1.08 to 1.09 Å", "O1 and O2": "1 S at 1.45 to 1.49 Å", "N": "2 S at 1.55 and 1.68 Å (118° apart)", "S1": "1 O at 1.45 Å, 1 N at 1.55 Å (O–S–N 119°) and 2 C at 1.76 and 1.77 Å", "S2": "1 O at 1.49 Å, 1 N at 1.68 Å and 1 C at 1.80 Å"}, "lowest_mixture_of_other_formulas": [{"formula": "C", "share_of_atoms": 0.36}, {"formula": "CH4", "space_group": "I-43m", "share_of_atoms": 0.257, "formation_energy_eV_per_atom": -0.258, "structure_is_from": "the Materials Project"}, {"formula": "H2O", "space_group": "R-3", "share_of_atoms": 0.176, "formation_energy_eV_per_atom": -1.067, "structure_is_from": "the Materials Project"}, {"formula": "(NH4)2S5", "space_group": "P2_1/c", "share_of_atoms": 0.165, "formation_energy_eV_per_atom": -0.3, "structure_is_from": "the Materials Project"}, {"formula": "(NH4)2S", "space_group": "Fm-3m", "share_of_atoms": 0.04, "formation_energy_eV_per_atom": -0.377, "structure_is_from": "OQMD"}], "energy_above_that_mixture_meV_per_atom": 241}, "measured": ["Measured at 173 K: a = 9.493 Å, b = 8.228 Å, c = 9.844 Å and β = 111.51° (Journal of Organic Chemistry, 2007; COD 4022744). The relaxed volume is 4.3% smaller. In the measured cell, the relaxed fractional coordinates put every atom but H within 0.14 Å of its measured place, and every H within 0.28 Å. A measured place of H is often rough, above all where it was found with X-rays, which hardly see H and put it too near the atom that it is bonded to."], "notes_on_the_results": {"notes": ["DFT reaches this structure both by itself and after a learned potential has taken the relaxation's first steps. No distortion of lower symmetry was looked for, except any that an order of spins or orbitals brings, so the crystal may be unstable against one.", "The strongest bonds, judged by their lengths, form separate C₁₄H₁₅O₂NS₂ groups, and the shortest contact between those is H–O at 2.24 Å. Between atoms other than H it is C–O at 3.10 Å.", "No moments survive from a start with parallel spins.", "The band gap is indirect, from the zone-boundary point k = (0.5, 0, −0.5) to the zone-boundary point k = (0, 0, 0.5). The least direct gap lies at the zone-boundary point k = (0, 0, 0.5). Here k is in the reciprocal axes of the conventional cell."]}, "run_times": {"relaxation_and_ground_state": ["The learned potential PET-MAD, first guess at the structure, which DFT may not use (68 atoms): 60 s on 4 vCPUs (AMD EPYC).", "r²SCAN+rVV10 single point, 2 runs (68 atoms, spin-polarised): 23 s (16 k-points) and 25 s (18 k-points) on 16 vCPUs (AMD EPYC).", "r²SCAN+rVV10 relaxation, 5 runs (68 atoms): from 15 s (16 k-points, 2 steps) to 53 s (18 k-points, 14 steps) on 16 vCPUs (AMD EPYC), summing to 2.4 min.", "r²SCAN+rVV10 single point with band energies, 2 runs (68 atoms, 16 k-points): 25 s (bands at 34 k-points) and 50 s (bands at 68 k-points) on 16 vCPUs (AMD EPYC).", "Together these used 75 vCPU-minutes."]}}